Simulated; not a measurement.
{"formula": "C14H12ClCuN2O4", "space_group": "C2/c", "property": "effective masses", "method": {"name": "r²SCAN+rVV10 without spin–orbit coupling or phonons, as the bare bands' conductivity masses, averaged over each edge's carriers at 300 K", "program": "The DFT code and BoltzTraP2 26.3.1"}, "notes": ["A carrier's mass is the harmonic mean over directions.", "The distance to the next band is the least at one k-point, among the states within 0.1 eV of the edge.", "A density-of-states mass gives the effective density of states at 300 K, and can lie under the conductivity mass where a band isn't parabolic.", "Values are capped at 50 mₑ. A heavier mass is only rough, and the interpolation's noise can make it far too light.", "Coordinates of k are in the reciprocal axes of the conventional cell.", "The remaining notes are on the crystal's structure and ground state.", "r²SCAN binds monovalent Cu in halides too weakly against divalent Cu and the metal, by 0.3 to 0.5 eV for each Cu atom in our tests against measurement. So it makes the real CuCl, CuBr and CuI unstable, and halides with less Cu too stable.", "r²SCAN+rVV10 puts Cu's and Ag's filled d levels too high, so such a compound's gap is typically 0.6 to 1.1 eV too narrow, and can close."], "caution": "Some of these results are doubtful; see the notes after them.", "structure": {"cell": {"a": 11.123, "b": 11.442, "c": 10.784, "beta": 105.36}, "sites": [["N", "8f", 0.0996, 0.0043, 0.4138], ["H", "8f", 0.0502, 0.3965, 0.9379], ["H", "8f", 0.0532, 0.1699, 0.8766], ["H", "8f", 0.0618, 0.3859, 0.4727], ["H", "8f", 0.1516, 0.1731, 0.4691], ["H", "8f", 0.182, 0.2399, 0.0902], ["H", "8f", 0.212, 0.3827, 0.3159], ["Cu", "4e", 0, 0.0573, 0.25], ["C", "8f", 0.0237, 0.4435, 0.5336], ["C", "8f", 0.1071, 0.1096, 0.9471], ["C", "8f", 0.1629, 0.0826, 0.4998], ["C", "8f", 0.1674, 0.3899, 0.7265], ["C", "8f", 0.1787, 0.1483, 0.065], ["C", "8f", 0.237, 0.0511, 0.6196], ["C", "8f", 0.2465, 0.067, 0.1523], ["O", "8f", 0.1187, 0.4772, 0.6465], ["O", "8f", 0.1402, 0.2879, 0.7045], ["Cl", "4e", 0, 0.2589, 0.25]], "relaxed_in": "r²SCAN+rVV10", "starting_structure": "a measured one from the Crystallography Open Database"}, "values": {"electron_mass_mₑ": 4.1, "electron_masses_by_direction_mₑ": {"at 3° from the normal to the ab plane": 2.3, "at 3° from a": 4.7, "along b": 11}, "electron_density_of_states_mass_mₑ": 5.8, "effective_density_of_conduction_states_at_300_K_per_cm3": 3.5e+20, "conduction_bottom_at": "near k = (0.34, 0.03, 0.14)", "distance_to_the_next_conduction_band_eV": 0.0, "hole_mass_mₑ": "over 50", "hole_masses_by_direction_mₑ": {"at 12° from [101]": "over 50", "along b": "over 50", "at 11° from [10−1]": "over 50"}, "hole_density_of_states_mass_mₑ": 30, "effective_density_of_valence_states_at_300_K_per_cm3": 4.1e+21, "valence_top_at": "zone-boundary point k = (0.5, 0.5, −0.5)", "distance_to_the_next_valence_band_eV": 0.0}, "ground_state": {"method": "r²SCAN+rVV10", "program": "dft", "energy_above_hull_meV_per_atom": 253, "magnetic_order": "none"}, "notes_on_the_results": {"notes": ["The valence band comes within 0.02 eV of its top at a point near k = (0.34, 0.03, 0.14) too.", "Holes, whose edge lies at the zone-boundary point k = (0.5, 0.5, −0.5): 230 mₑ at 12° from [101], 590 along b and 750 at 11° from [10−1], with a harmonic mean of 400. Their band comes within 0.02 eV of that edge at a point near k = (0.34, 0.03, 0.14), where the gap counts as direct. Their density-of-states mass, with all bands and valleys, is 29.7 mₑ. At the edge's own wavevector, the next band lies 0.02 eV lower. Among the states within 0.1 eV of the edge, that vertical distance falls to zero.", "The gap of these bands, 1.05 eV, is well under HSE06's with spin–orbit coupling, 2.26, so their edges may be other states than the real ones, or have other shapes.", "The remaining notes are on the crystal's structure and ground state.", "Its volume ends 5% smaller than in the measured structure from which it began. The calculation leaves out thermal and zero-point expansion."], "on_the_method": {"known_error": "We have no test on bands as narrow as its electrons' and holes', whose masses depend strongly on the functional, and whose real carriers often hop as small polarons."}}, "run_times": {"this_property": ["r²SCAN+rVV10 single point with band energies, 6 runs (68 atoms, 18 k-points): from 9 s (bands at 2 k-points) to 70 s (bands at 320 k-points) on 16 vCPUs (AMD EPYC), summing to 4.3 min.", "BoltzTraP2, band interpolation and Boltzmann transport (68 atoms, 8 bands, 320 irreducible k-points): 4 s on 4 vCPUs (AMD EPYC).", "Together these used 69 vCPU-minutes."]}}